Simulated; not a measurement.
{"formula": "Cu2CdSnTe4", "space_group": "I-42m", "property": "point defect", "of": {"defect": "Al on Sn's site"}, "method": {"name": "r²SCAN+rVV10 supercell at one k-point, searched from several starting structures in PBEsol, corrected for its size, and set against HSE06's band edges", "program": "VASP 6.6.1, with our DFT code for the band edges and the permittivity, and pydefect 0.10.1 for the correction", "known_error": "Twenty-four acceptors' levels were 0.26 eV from measured ones on average, and mostly too deep; formation energies were 0.5 eV off for Schottky and Frenkel pairs, nearly all in halides, and a like calculation of neutral oxygen vacancies was 0.8 eV off."}, "notes": ["Only the nearest neighbours are listed, so longer bonds may be left out.", "The remaining notes are on the crystal's structure and ground state.", "r²SCAN+rVV10 puts Cu's and Ag's filled d levels too high, so such a compound's gap is typically 0.6 to 1.1 eV too narrow, and can close.", "With spin–orbit coupling a gap in r²SCAN+rVV10 is usually too narrow, so it needn't be nearer the real one than the gap without."], "caution": "Some of these results are doubtful; see the notes after them.", "structure": {"cell": {"a": 6.218, "c": 12.299}, "sites": [["Cu", "4d", 0, 0.5, 0.25], ["Cd", "2a", 0, 0, 0], ["Sn", "2b", 0, 0, 0.5], ["Te", "8i", 0.2479, 0.2479, 0.358]], "relaxed_in": "r²SCAN+rVV10", "starting_structure": "a calculated one from the Materials Project"}, "values": {"host_band_gap_eV": 0.71, "stable_charges": [0, -1], "transition_levels": [{"charges": "0/-1", "above_valence_band_eV": 0.04, "below_conduction_band_eV": 0.67, "kind": "shallow acceptor"}], "formation_energy_with_fermi_level_at_valence_band_top_eV": {"0": 0.39, "-1": 0.43}, "formation_energy_with_fermi_level_in_mid_gap_eV": 0.07, "growth_for_these_energies": {"favours_the_defect": "most", "chemical_potentials_from_elements_at_0_K_eV": {"Al": -1.37, "Sn": -0.57}, "in_equilibrium_with": ["the phases into which the crystal would decompose, in its place", "solid CdTe from the Materials Project", "solid Cu₅Sn₂Te₇ from the Materials Project", "solid CuAlTe₂ from the Materials Project"]}}, "ground_state": {"method": "r²SCAN+rVV10", "program": "our DFT code", "energy_above_hull_meV_per_atom": 12, "magnetic_order": "none"}, "notes_on_the_results": {"notes": ["Charges from +1 to −1 were calculated, in a supercell of 48 atoms whose images lie 11.6 Å apart. There, at one mean-value k-point, away from Γ, VASP relaxed six defect structures with PBEsol, and then, with r²SCAN+rVV10, the best at each charge that the defect held. A relaxation stops, often at its first step in the second functional, once it is predicted to gain under 4 meV more in the first or 8 meV in the second, and that gain is counted. One that runs out of steps may have up to 50 meV left. The size correction (after Kumagai and Oba) uses a static permittivity of 12.9 to 13.7 by axis, from our DFT code's perturbation theory with r²SCAN. That functional gives this crystal a direct gap of only 0.21 eV, so the permittivity is a rough one, from a coarse k-mesh that avoids the points of high symmetry.", "Aligned by the mean electrostatic potential, HSE06's valence-band top lies 0.39 eV below r²SCAN+rVV10's, and its conduction-band bottom 0.12 eV above r²SCAN+rVV10's, whose gap is 0.19 eV with the supercell's settings. Spin–orbit coupling is left out, and may narrow that gap by up to a few tenths of an eV. Unless it is said below, a deep level stays put while those edges move, so its depth changes by that edge's shift.", "The level (0/−1) is shallow: no deeper state of its hole was found by a search that began in PBEsol, and a hydrogen-like model with a calculated band mass of 0.45 free-electron masses binds it by roughly 0.036 eV.", "At a charge of −1, it has 4 Te at 2.63 Å, where Sn had 4 Te at 2.79 Å.", "These energies put the crystal 12 meV per atom above its competing phases of other formulas, which is within the functional's error, so it is taken as level with them, which narrows the chemical potentials' range or fixes them.", "With the Fermi level less than 0.28 eV below the conduction-band bottom its energy is below zero, so it would form until it had pushed the Fermi level back."]}, "run_times": {"this_property": ["Our DFT code, r²SCAN single point, 2 runs (8 atoms): 9 s (36 k-points) and 13 s (144 k-points) on 4 vCPUs (AMD EPYC).", "Our DFT code, r²SCAN single point with band energies, 4 runs (8 atoms): from 9 s (5×5×5 k-mesh, bands at 3 k-points) to 23 s (5×5×5 k-mesh, bands at 61 k-points) on 4 vCPUs (AMD EPYC), summing to 54 s.", "Our DFT code, HSE06 single point with band energies, 2 runs (8 atoms, 75 k-points): 79 s (bands at 2 k-points) and 1.8 min (bands at 3 k-points) on 16 vCPUs (AMD EPYC).", "Our DFT code, HSE06 single point (8 atoms, 75 k-points): 40 s on 16 vCPUs (AMD EPYC).", "Our DFT code, r²SCAN DFPT permittivity and Born charges with their ground state (8 atoms, 32 k-points): 8.8 min on 4 vCPUs (AMD EPYC).", "Our DFT code, r²SCAN DFPT Γ-point phonons with their ground state (8 atoms, 32 k-points): 29 min on 4 vCPUs (AMD EPYC).", "pydefect, finite-size charge corrections, 5 runs: 2 to 3 s each on 4 vCPUs (AMD EPYC), summing to 11 s.", "Its runs, timed or not, include those on the perfect crystal, and any on an element, but not those behind its hull of competing phases."]}}